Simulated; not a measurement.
{"formula": "Cs8Ni3O8", "space_group": "C2/m", "property": "band gap", "method": {"name": "HSE06, without phonons or spin–orbit coupling", "program": "dft", "known_error": "In our tests on 44 magnetic insulators of 3d metals, HSE06 missed the measured gap, mostly an edge of absorption, by 0.7 eV on average, and was usually too wide."}, "notes": ["Whether the gap is direct is judged in the zone of the magnetic cell, which is twice as large as the crystal's primitive cell and folds its bands.", "Excitations within a partly filled d shell can absorb light far below this gap.", "The remaining notes are on the crystal's structure and ground state.", "r²SCAN+U+rVV10 can choose the wrong magnetic order, or give one to a crystal that really has none."], "values": {"band_gap_eV": 2.65, "gap_type": "indirect, but nearly direct", "least_direct_gap_eV": 2.67, "sizes_of_the_largest_moments_within_atomic_spheres_μB": {"Ni": 1.79, "O": 0.39}}, "structure": {"cell": {"a": 20.298, "b": 5.989, "c": 8.324, "beta": 105.34}, "sites": [["Cs", "4i", 0.1048, 0, 0.4714], ["Cs", "4i", 0.1687, 0, 0.9662], ["Cs", "4i", 0.3057, 0, 0.7042], ["Cs", "4i", 0.4786, 0, 0.2518], ["Ni", "2a", 0, 0, 0], ["Ni", "4i", 0.3117, 0, 0.2925], ["O", "4i", 0.015, 0, 0.8101], ["O", "4i", 0.2327, 0, 0.3395], ["O", "4i", 0.3259, 0, 0.0955], ["O", "4i", 0.3873, 0, 0.4675]], "relaxed_in": "r²SCAN+U+rVV10 (U = 2.4 eV on Ni)", "starting_structure": "a calculated one from the Alexandria database"}, "ground_state": {"method": "r²SCAN+U+rVV10", "program": "dft", "energy_above_hull_meV_per_atom": 19, "band_gap_eV": 1.48, "magnetic_order": "antiferromagnetic"}, "run_times": {"this_property": ["HSE06 single point with band energies (38 atoms, 6 k-points, bands at 6 k-points, spin-polarised): 1.8 min on 32 vCPUs (Intel Xeon)."]}}